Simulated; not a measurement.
{"material": "amorphous SiO₂/largely crystalline HfO₂ with an oxide layer of 50% Ga and 50% Mo", "family": "dipole layers between amorphous silica and largely crystalline hafnia", "design": {"dopant": "Ga", "codopant": "Mo", "share": 50}, "added_cations_1e14_per_cm2": {"Ga": 3.63, "Mo": 3.63}, "method": "Learned potentials made this structure. NEP89 quenched the two films, and PET-MAD relaxed them, and then, with every mass set to 25 u, melted the middle of the stack at 5000 K, held it at 3200 K for 4.5 ps, cooled it to 1400 K in 9 ps and then to 100 K, and relaxed it. r²SCAN at 500 eV (PAW, Γ point, dipole correction) then relaxed it for up to 12 steps, towards 0.12 eV/Å. Atoms tagged 0 stayed where the potentials put them, and those tagged 2 moved as one body. The undoped stacks' and crystalline oxides' values were calculated beforehand in the DFT code, with the same PAW files. A threshold shift is the vacuum step of a blank, which is the same stack with a layer of HfO₂, less this stack's.", "check_against_measurements": "This method missed its check: for six elements, differences between mean shifts were 0.32 V off, where 0.25 was allowed and predicting no change gives 0.44. That supports a large change's direction, and not its size. The other quantities are unchecked. No measured shift was compared for Ga. No measured shift was compared for Mo.", "limits": "There is no silicon channel, gate metal or fixed charge, and the layer was put at the interface by hand. The potentials have no explicit long-range electrostatics. PET-MAD's energies favour large dipoles more than r²SCAN's do, so it probably exaggerates differences between layers. The slab's free faces can set its gap. The melt's height is fixed by an assumed volume for each oxide, which the added thickness mostly repeats.", "note": "This is one small glass. Its step scatters from glass to glass by 0.6 to 1.2 V, depending on the layer, so only the mean of many is a prediction. A state's shares are as the DFT code divides it among the atoms, and another division would give other shares.", "zero_of_the_shifts": "The blank only adds HfO₂ to HfO₂, which should shift nothing, yet its vacuum step lies 0.26 ± 0.05 V from that of the stack with no layer, for an unknown cause. So the zero of these shifts is unsure by about that much, and those from the blank were mostly more negative than the measured ones.", "threshold_shift_of_all_cells_V": {"mean": -0.004, "standard_error": 0.075, "cells": 128, "mean_from_the_stack_with_no_layer": 0.261}, "r2SCAN": {"vacuum_step_hafnia_less_silica_eV": -0.24, "slab_gap_eV": 1.716, "highest_filled_state_shares": {"O": 0.95, "Si": 0.0, "Hf": 0.05, "Mo": 0.0, "Ga": 0.0}, "lowest_empty_state_shares": {"O": 0.36, "Si": 0.0, "Hf": 0.05, "Mo": 0.59, "Ga": 0.0}, "threshold_shift_V": -1.582, "largest_force_left_eV_per_angstrom": 0.083, "dopants": {"Ga": {"effective_coordination_number": 3.7, "oxygen_bond_angstrom": 1.839, "share_of_its_oxygens_on_Si": 0.35, "share_of_its_oxygens_on_Hf": 0.59}, "Mo": {"effective_coordination_number": 4.12, "oxygen_bond_angstrom": 1.785, "share_of_its_oxygens_on_Si": 0.0, "share_of_its_oxygens_on_Hf": 0.71}}, "Si_O_Si_bridges": 46, "oxygens_on_one_Si": 5, "O_O_bonds": 0}, "structure_from_the_learned_potentials": {"cell_angstrom": [10.5, 10.5, 30.0], "elements": "O O Si O O O O O O Si Si Si Si O O Si O Si O O O Si Si O O Si O O Si O O O O Si O Si Si O O Si O O O O O O O O Si O O O Si O O O O Si Si Si Si O Si Si O O O O O Si O O Hf O O Hf O Hf Hf O O O Hf Hf O O Hf O Hf O Hf O O O Hf O Hf O O O O O Hf O O O O O O O O O O O O O O O O Hf O O Hf Hf O O O Hf O O Hf Hf O O O Hf O O Hf Hf O Hf Hf Hf O Mo Ga O Mo O O O O Mo Ga O O O O O Mo O O O O O O Ga O Ga", "tags": "11001001010010001110111011101010100111100110100101100101011000010011101021212121212121112222221211111221222211121111211111121122221122221221212211111111111111111111111111", "positions_angstrom": [[0.387, 3.368, 12.936], [4.478, 8.408, 10.079], [0.344, 5.976, 6.376], [9.718, 9.804, 5.564], [9.779, 8.68, 14.632], [4.152, 6.838, 8.062], [7.251, 0.693, 5.448], [9.573, 4.995, 11.228], [0.529, 8.757, 7.683], [6.905, 10.398, 11.558], [0.458, 9.596, 9.055], [3.5, 6.407, 6.635], [5.41, 5.34, 12.163], [6.832, 5.11, 6.926], [0.654, 3.058, 8.107], [5.507, 4.121, 6.794], [6.973, 10.401, 9.947], [9.403, 8.733, 11.339], [7.875, 5.674, 9.294], [6.113, 8.684, 8.068], [1.958, 1.551, 10.292], [5.249, 3.55, 9.893], [8.254, 5.865, 10.861], [4.323, 5.068, 6.179], [0.326, 8.617, 12.102], [1.789, 8.376, 11.372], [2.1, 3.934, 10.745], [5.189, 3.599, 8.302], [0.685, 2.059, 9.409], [5.562, 2.706, 5.922], [4.782, 5.014, 10.57], [8.28, 10.356, 7.652], [6.608, 1.294, 12.267], [6.818, 10.139, 8.335], [4.544, 0.043, 5.532], [1.151, 2.074, 13.595], [2.796, 2.544, 11.2], [5.763, 9.427, 12.078], [9.594, 9.302, 9.859], [5.759, 1.071, 6.085], [3.595, 9.379, 7.683], [4.853, 5.428, 15.378], [6.722, 3.192, 10.455], [9.48, 6.137, 7.305], [2.643, 2.204, 12.803], [8.721, 3.647, 7.656], [3.735, 7.748, 5.673], [1.705, 9.208, 9.996], [0.486, 8.895, 6.049], [10.045, 2.508, 10.483], [8.567, 7.401, 11.224], [1.92, 6.02, 6.853], [4.563, 8.34, 8.487], [8.403, 3.046, 12.503], [1.916, 9.595, 5.604], [4.313, 2.46, 10.644], [0.292, 7.362, 5.479], [4.614, 8.384, 11.693], [6.87, 2.878, 12.07], [8.717, 0.44, 6.18], [3.476, 9.358, 6.054], [0.119, 4.393, 5.897], [10.071, 3.192, 6.891], [9.775, 3.48, 11.766], [9.642, 1.796, 6.179], [0.574, 0.648, 8.679], [5.092, 6.966, 12.249], [3.116, 8.794, 12.217], [5.761, 3.784, 12.878], [8.234, 5.179, 7.793], [8.433, 9.851, 12.161], [5.866, 0.78, 7.682], [6.68, 6.028, 23.025], [3.744, 5.077, 12.811], [4.931, 7.142, 22.734], [3.57, 4.261, 14.676], [6.678, 4.655, 24.497], [2.021, 1.443, 16.98], [1.432, 3.365, 24.125], [6.773, 5.377, 20.81], [3.182, 4.656, 24.496], [10.104, 0.514, 20.801], [8.431, 8.615, 24.121], [4.712, 1.173, 20.221], [1.433, 9.87, 22.538], [9.363, 5.515, 18.622], [10.024, 1.985, 18.986], [10.441, 3.337, 20.445], [3.18, 6.028, 23.022], [3.18, 9.905, 24.497], [10.181, 0.782, 23.021], [10.181, 4.658, 24.498], [3.181, 2.215, 24.552], [6.681, 7.465, 24.55], [0.238, 7.221, 19.349], [1.432, 4.619, 22.541], [7.833, 1.051, 16.843], [6.923, 5.725, 17.232], [9.266, 2.376, 17.051], [6.658, 2.868, 16.811], [3.27, 10.461, 16.152], [8.429, 4.62, 22.542], [8.431, 3.364, 24.125], [10.335, 5.93, 20.94], [10.181, 2.217, 24.549], [3.18, 7.464, 24.547], [4.931, 1.893, 22.734], [10.181, 7.468, 24.549], [8.579, 0.454, 18.632], [5.043, 6.648, 19.145], [6.61, 0.68, 20.858], [8.429, 9.869, 22.537], [1.521, 8.569, 19.82], [8.193, 0.441, 15.07], [6.673, 8.447, 20.817], [2.968, 0.641, 20.946], [8.43, 7.144, 22.733], [0.439, 7.311, 17.151], [3.406, 3.292, 20.431], [8.316, 9.917, 20.404], [3.207, 5.798, 20.953], [1.507, 2.246, 15.145], [1.724, 4.369, 20.467], [6.68, 0.779, 23.024], [1.168, 0.785, 18.734], [9.679, 4.867, 16.032], [10.18, 9.908, 24.491], [1.432, 8.615, 24.121], [4.93, 9.866, 22.54], [1.432, 1.896, 22.734], [8.697, 4.703, 20.411], [8.286, 4.38, 17.302], [4.932, 4.617, 22.539], [6.682, 2.215, 24.55], [6.681, 9.906, 24.496], [4.931, 8.612, 24.123], [0.727, 10.264, 16.411], [8.43, 1.896, 22.733], [3.18, 0.779, 23.025], [0.844, 5.021, 17.006], [1.43, 7.145, 22.732], [4.85, 4.828, 20.324], [10.18, 6.03, 23.025], [4.932, 3.364, 24.123], [3.906, 2.722, 16.082], [0.628, 8.591, 15.826], [5.232, 6.188, 16.996], [1.864, 6.831, 10.958], [4.817, 9.627, 16.258], [6.942, 8.717, 18.195], [0.306, 0.746, 13.271], [9.19, 8.319, 19.797], [2.03, 8.2, 14.982], [5.736, 8.328, 19.353], [2.865, 5.441, 11.228], [5.404, 9.374, 14.711], [4.623, 7.97, 17.008], [4.648, 9.771, 19.343], [1.559, 5.591, 18.862], [5.637, 2.875, 19.38], [4.984, 2.902, 17.594], [3.796, 1.618, 18.284], [2.111, 5.116, 15.542], [7.027, 5.506, 11.815], [1.139, 3.15, 17.821], [4.434, 4.571, 17.989], [8.235, 3.268, 19.152], [9.371, 10.365, 13.89], [5.854, 0.429, 17.032], [1.405, 10.253, 20.417]]}, "structure_after_r2SCAN": {"cell_angstrom": [10.5, 10.5, 30.0], "elements": "O O Si O O O O O O Si Si Si Si O O Si O Si O O O Si Si O O Si O O Si O O O O Si O Si Si O O Si O O O O O O O O Si O O O Si O O O O Si Si Si Si O Si Si O O O O O Si O O Hf O O Hf O Hf Hf O O O Hf Hf O O Hf O Hf O Hf O O O Hf O Hf O O O O O Hf O O O O O O O O O O O O O O O O Hf O O Hf Hf O O O Hf O O Hf Hf O O O Hf O O Hf Hf O Hf Hf Hf O Mo Ga O Mo O O O O Mo Ga O O O O O Mo O O O O O O Ga O Ga", "tags": "11001001010010001110111011101010100111100110100101100101011000010011101021212121212121112222221211111221222211121111211111121122221122221221212211111111111111111111111111", "positions_angstrom": [[0.526, 3.569, 12.865], [4.506, 8.401, 10.079], [0.344, 5.976, 6.376], [9.718, 9.804, 5.564], [9.868, 9.076, 14.734], [4.152, 6.838, 8.062], [7.251, 0.693, 5.448], [9.59, 5.006, 11.13], [0.529, 8.757, 7.683], [6.947, 10.404, 11.558], [0.458, 9.596, 9.055], [3.5, 6.407, 6.635], [5.476, 5.343, 12.171], [6.832, 5.11, 6.926], [0.654, 3.058, 8.107], [5.507, 4.121, 6.794], [6.987, 10.398, 9.943], [9.464, 8.803, 11.389], [7.878, 5.733, 9.276], [6.113, 8.684, 8.068], [2.17, 1.593, 10.048], [5.35, 3.58, 9.889], [8.292, 5.931, 10.841], [4.323, 5.068, 6.179], [0.388, 8.731, 12.147], [1.831, 8.418, 11.41], [2.252, 3.96, 10.631], [5.189, 3.599, 8.302], [0.78, 2.056, 9.375], [5.562, 2.706, 5.922], [4.871, 5.024, 10.576], [8.28, 10.356, 7.652], [6.662, 1.317, 12.23], [6.818, 10.139, 8.335], [4.544, 0.043, 5.532], [1.316, 2.292, 13.54], [2.921, 2.548, 11.07], [5.86, 9.375, 12.084], [9.611, 9.356, 9.894], [5.759, 1.071, 6.085], [3.595, 9.379, 7.683], [4.914, 5.671, 15.336], [6.847, 3.247, 10.424], [9.48, 6.137, 7.305], [2.675, 2.135, 12.612], [8.721, 3.647, 7.656], [3.735, 7.748, 5.673], [1.706, 9.153, 9.977], [0.486, 8.895, 6.049], [10.222, 2.493, 10.527], [8.679, 7.444, 11.242], [1.92, 6.02, 6.853], [4.563, 8.34, 8.487], [8.528, 3.026, 12.465], [1.916, 9.595, 5.604], [4.472, 2.453, 10.639], [0.292, 7.362, 5.479], [4.648, 8.397, 11.694], [6.984, 2.891, 12.036], [8.717, 0.44, 6.18], [3.476, 9.358, 6.054], [0.119, 4.393, 5.897], [10.071, 3.192, 6.891], [9.88, 3.537, 11.729], [9.642, 1.796, 6.179], [0.574, 0.648, 8.679], [5.015, 6.951, 12.27], [3.174, 8.902, 12.19], [5.931, 3.828, 12.849], [8.234, 5.179, 7.793], [8.488, 9.931, 12.189], [5.866, 0.78, 7.682], [6.941, 6.625, 23.049], [3.816, 4.974, 12.828], [5.192, 7.738, 22.758], [3.48, 4.544, 14.789], [6.94, 5.252, 24.521], [2.282, 1.938, 17.007], [1.693, 3.961, 24.149], [7.028, 5.909, 20.818], [3.443, 5.252, 24.52], [10.367, 1.095, 20.818], [8.692, 9.211, 24.145], [4.978, 1.575, 20.206], [1.694, 10.466, 22.562], [9.577, 6.042, 18.587], [10.244, 2.555, 18.938], [10.69, 3.901, 20.402], [3.441, 6.625, 23.046], [3.441, 10.502, 24.521], [10.442, 1.378, 23.045], [10.442, 5.254, 24.522], [3.442, 2.811, 24.576], [6.942, 8.061, 24.574], [0.502, 7.811, 19.364], [1.693, 5.216, 22.565], [8.003, 1.55, 16.853], [7.057, 6.226, 17.154], [9.396, 2.914, 17.017], [6.809, 3.37, 16.818], [3.479, 10.875, 16.233], [8.69, 5.216, 22.566], [8.692, 3.961, 24.148], [10.574, 6.519, 20.944], [10.442, 2.813, 24.573], [3.441, 8.061, 24.571], [5.192, 2.49, 22.758], [10.442, 8.064, 24.573], [8.793, 1.0, 18.638], [5.287, 7.155, 19.204], [6.889, 1.215, 20.872], [8.69, 10.466, 22.561], [1.775, 9.149, 19.851], [8.268, 0.893, 15.069], [7.008, 8.989, 20.728], [3.225, 1.209, 20.963], [8.691, 7.741, 22.757], [0.664, 7.884, 17.189], [3.61, 3.916, 20.43], [8.599, 10.499, 20.434], [3.447, 6.408, 20.972], [1.88, 2.724, 14.99], [1.946, 4.97, 20.514], [6.941, 1.375, 23.048], [1.41, 1.337, 18.746], [9.81, 5.41, 16.012], [10.441, 10.504, 24.514], [1.693, 9.211, 24.145], [5.191, 10.463, 22.564], [1.693, 2.493, 22.758], [8.944, 5.255, 20.413], [8.44, 4.908, 17.286], [5.193, 5.214, 22.563], [6.943, 2.811, 24.574], [6.942, 10.502, 24.52], [5.192, 9.209, 24.147], [0.902, 10.821, 16.392], [8.692, 2.492, 22.757], [3.441, 1.376, 23.049], [0.941, 5.583, 17.047], [1.691, 7.741, 22.756], [5.062, 5.397, 20.394], [10.441, 6.626, 23.049], [5.193, 3.96, 24.147], [3.993, 3.144, 16.244], [0.796, 9.133, 15.837], [5.368, 6.61, 16.82], [1.904, 6.843, 11.14], [5.043, 10.07, 16.307], [7.092, 9.142, 18.002], [0.396, 0.987, 13.409], [9.448, 8.918, 19.727], [2.165, 8.746, 14.945], [6.02, 8.793, 19.304], [2.931, 5.447, 11.276], [5.612, 9.928, 14.739], [4.75, 8.354, 16.911], [4.903, 10.224, 19.318], [1.76, 6.125, 18.871], [5.866, 3.333, 19.395], [5.182, 3.451, 17.678], [4.011, 2.108, 18.362], [2.173, 5.678, 15.55], [7.067, 5.646, 11.81], [1.272, 3.647, 17.69], [4.615, 5.107, 18.016], [8.449, 3.814, 19.166], [9.383, 10.676, 13.911], [6.043, 0.911, 17.068], [1.654, 10.836, 20.446]]}, "run_times": ["melt and quench of 2 cells with the learned potential PET-MAD, 64 runs (170 atoms): 2,516 to 6,238 s each on 4 vCPUs (AMD EPYC, Intel Xeon).", "r²SCAN relaxation, 128 runs (170 atoms): 104 to 777 s each on 16 vCPUs (AMD EPYC, Intel Xeon).", "HSE06 single point, 4 runs (170 atoms): 717 to 987 s each on 16 vCPUs (AMD EPYC, Intel Xeon)."]}